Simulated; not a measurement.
{"material": "amorphous SiO₂/largely crystalline HfO₂ with an oxide layer of 75% Sn and 25% Ag", "family": "dipole layers between amorphous silica and largely crystalline hafnia", "design": {"dopant": "Sn", "codopant": "Ag", "share": 25}, "added_cations_1e14_per_cm2": {"Ag": 1.81, "Sn": 5.44}, "method": "Learned potentials made this structure. NEP89 quenched the two films, and PET-MAD relaxed them, and then, with every mass set to 25 u, melted the middle of the stack at 5000 K, held it at 3200 K for 4.5 ps, cooled it to 1400 K in 9 ps and then to 100 K, and relaxed it. r²SCAN at 500 eV (PAW, Γ point, dipole correction) then relaxed it for up to 12 steps, towards 0.12 eV/Å. Atoms tagged 0 stayed where the potentials put them, and those tagged 2 moved as one body. The undoped stacks' and crystalline oxides' values were calculated beforehand in the DFT code, with the same PAW files. A threshold shift is the vacuum step of a blank, which is the same stack with a layer of HfO₂, less this stack's.", "check_against_measurements": "This method missed its check: for six elements, differences between mean shifts were 0.32 V off, where 0.25 was allowed and predicting no change gives 0.44. That supports a large change's direction, and not its size. The other quantities are unchecked. No measured shift was compared for Ag. No measured shift was compared for Sn.", "limits": "There is no silicon channel, gate metal or fixed charge, and the layer was put at the interface by hand. The potentials have no explicit long-range electrostatics. PET-MAD's energies favour large dipoles more than r²SCAN's do, so it probably exaggerates differences between layers. The slab's free faces can set its gap. The melt's height is fixed by an assumed volume for each oxide, which the added thickness mostly repeats.", "note": "This is one small glass. Its step scatters from glass to glass by 0.6 to 1.2 V, depending on the layer, so only the mean of many is a prediction. A state's shares are as the DFT code divides it among the atoms, and another division would give other shares.", "zero_of_the_shifts": "The blank only adds HfO₂ to HfO₂, which should shift nothing, yet its vacuum step lies 0.26 ± 0.05 V from that of the stack with no layer, for an unknown cause. So the zero of these shifts is unsure by about that much, and those from the blank were mostly more negative than the measured ones. This layer's mean shift is negative from the blank and positive from the stack with no layer, so the calculation doesn't show which way it moves a threshold.", "threshold_shift_of_all_cells_V": {"mean": -0.268, "standard_error": 0.071, "cells": 116, "mean_from_the_stack_with_no_layer": 0.018}, "r2SCAN": {"vacuum_step_hafnia_less_silica_eV": -2.329, "slab_gap_eV": 1.818, "highest_filled_state_shares": {"Si": 0.03, "O": 0.57, "Hf": 0.0, "Sn": 0.02, "Ag": 0.39}, "lowest_empty_state_shares": {"Si": 0.02, "O": 0.58, "Hf": 0.05, "Sn": 0.28, "Ag": 0.07}, "threshold_shift_V": 0.416, "largest_force_left_eV_per_angstrom": 0.069, "dopants": {"Ag": {"effective_coordination_number": 3.23, "oxygen_bond_angstrom": 2.344, "share_of_its_oxygens_on_Si": 0.75, "share_of_its_oxygens_on_Hf": 0.38}, "Sn": {"effective_coordination_number": 4.85, "oxygen_bond_angstrom": 2.017, "share_of_its_oxygens_on_Si": 0.5, "share_of_its_oxygens_on_Hf": 0.46}}, "Si_O_Si_bridges": 41, "oxygens_on_one_Si": 14, "O_O_bonds": 0}, "structure_from_the_learned_potentials": {"cell_angstrom": [10.5, 10.5, 29.0], "elements": "Si Si O O O O Si Si O Si Si Si O O Si O O O O O Si Si Si O Si Si O O Si Si O Si O O O O O Si Si O O O O O O O O O O O Si O Si O O O Si O O O Si O O O O O O O O Si Si O O O O O O O O Hf Hf O Hf Hf O O Hf O O Hf Hf O O O Hf O O O O O O O Hf O O Hf Hf Hf Hf O O Hf Hf O O O Hf Hf O O O O O O Hf O O Hf Hf O O O O Hf O O Hf O O O Hf O Hf O O Sn O O O Sn O O Sn Sn O O Ag Sn O O O Ag Sn O O", "tags": "010100010111011111010101011000001110111100011011101101011010000110011010122222112222222112211212121211111112222112212221112122121212211111221111111111111111111111111", "positions_angstrom": [[0.085, 1.847, 6.213], [1.124, 8.224, 9.243], [5.733, 1.923, 8.876], [5.561, 3.118, 15.271], [9.48, 2.924, 5.582], [9.494, 8.159, 6.153], [8.336, 3.964, 6.209], [2.663, 9.976, 11.333], [6.788, 7.422, 5.923], [7.195, 2.991, 15.049], [6.867, 1.502, 9.903], [4.039, 2.782, 14.7], [6.843, 3.628, 5.634], [3.799, 8.91, 11.713], [4.174, 7.41, 11.161], [3.0, 6.357, 11.23], [5.374, 6.993, 12.211], [8.545, 0.459, 12.035], [8.656, 5.58, 6.105], [10.398, 8.01, 12.307], [0.212, 9.227, 6.504], [10.436, 3.724, 11.452], [4.4, 2.756, 8.481], [9.318, 2.998, 12.384], [8.275, 7.118, 6.585], [8.796, 7.489, 9.686], [1.585, 9.239, 10.386], [4.267, 8.167, 5.142], [3.259, 9.254, 5.892], [3.869, 7.798, 8.26], [1.657, 8.867, 5.781], [5.261, 3.991, 5.895], [6.986, 8.978, 12.642], [8.483, 6.547, 10.999], [1.882, 10.404, 12.691], [4.216, 2.88, 5.27], [6.683, 7.017, 14.503], [8.069, 1.986, 12.365], [9.641, 6.568, 12.179], [3.745, 3.432, 9.788], [1.594, 2.156, 5.664], [10.28, 0.24, 6.017], [2.362, 7.375, 8.688], [4.73, 7.744, 9.636], [3.071, 9.511, 16.541], [8.092, 7.309, 8.205], [8.346, 1.539, 9.218], [0.181, 0.43, 17.805], [6.993, 2.464, 11.224], [3.715, 9.208, 7.463], [9.094, 5.43, 14.921], [8.449, 8.955, 10.268], [5.203, 6.975, 5.821], [9.03, 6.41, 13.656], [8.313, 3.641, 7.79], [3.275, 0.799, 10.66], [7.618, 9.775, 11.382], [0.012, 2.103, 7.815], [10.4, 7.229, 9.568], [4.516, 6.73, 7.261], [3.172, 1.799, 5.941], [5.078, 5.465, 5.195], [3.427, 1.845, 7.552], [0.085, 5.278, 11.882], [9.968, 3.576, 9.902], [3.462, 0.288, 5.385], [4.916, 3.97, 7.508], [3.454, 1.686, 15.758], [6.494, 0.033, 10.482], [9.313, 2.744, 8.683], [5.955, 7.947, 13.382], [0.502, 9.185, 8.123], [7.884, 4.385, 14.68], [4.206, 4.239, 22.045], [1.73, 2.484, 23.803], [4.539, 5.989, 23.857], [9.789, 2.482, 23.858], [1.73, 5.986, 23.804], [0.493, 10.102, 15.165], [9.325, 5.975, 18.479], [3.096, 9.486, 22.33], [6.979, 9.488, 23.802], [5.684, 7.735, 23.432], [0.432, 4.231, 23.433], [4.206, 0.737, 22.046], [1.679, 7.737, 21.844], [0.432, 7.732, 23.431], [8.041, 2.368, 16.275], [2.69, 0.88, 18.213], [0.435, 0.732, 23.433], [8.347, 9.485, 22.33], [5.293, 0.8, 18.115], [5.508, 2.463, 20.024], [9.459, 0.733, 22.045], [4.154, 2.482, 18.564], [6.929, 7.732, 21.844], [2.808, 9.688, 20.167], [1.73, 9.484, 23.803], [0.264, 9.523, 19.937], [6.98, 5.988, 23.804], [5.195, 7.542, 17.066], [3.024, 7.755, 18.581], [6.794, 4.16, 19.706], [2.858, 5.737, 20.082], [7.945, 2.49, 20.29], [1.343, 7.77, 19.724], [1.4, 4.221, 19.695], [3.095, 5.988, 22.33], [5.682, 0.735, 23.432], [4.538, 9.485, 23.857], [6.977, 2.484, 23.802], [3.921, 9.624, 18.462], [9.243, 9.482, 18.314], [9.79, 5.983, 23.855], [1.679, 4.235, 21.847], [0.268, 4.603, 17.838], [8.346, 2.482, 22.331], [8.346, 5.983, 22.33], [4.536, 2.489, 23.858], [8.29, 0.867, 18.386], [2.789, 2.526, 20.174], [0.099, 4.888, 15.039], [9.456, 4.231, 22.046], [10.454, 7.75, 18.172], [3.096, 2.488, 22.33], [6.929, 0.734, 21.846], [0.222, 2.504, 19.513], [5.681, 4.236, 23.434], [9.499, 2.452, 17.712], [6.926, 4.237, 21.847], [2.957, 4.02, 14.768], [1.679, 0.738, 21.845], [9.457, 7.734, 22.043], [6.672, 7.716, 19.86], [8.082, 5.943, 20.205], [8.3, 4.142, 18.331], [6.794, 0.808, 19.726], [4.158, 2.385, 13.131], [4.208, 7.737, 22.043], [9.789, 9.483, 23.857], [1.296, 0.763, 19.74], [0.293, 5.972, 19.976], [3.99, 5.85, 18.352], [8.073, 9.461, 20.115], [5.285, 4.163, 18.166], [7.16, 7.631, 16.293], [5.545, 6.115, 19.68], [0.739, 2.49, 16.42], [2.74, 4.037, 18.042], [1.729, 0.671, 16.287], [7.337, 1.962, 13.801], [8.707, 6.235, 16.32], [1.597, 4.408, 16.232], [3.582, 7.807, 15.602], [7.838, 7.54, 18.259], [2.095, 7.523, 14.324], [6.488, 0.378, 16.116], [3.181, 2.577, 11.441], [4.853, 8.716, 14.336], [5.545, 9.34, 19.653], [8.121, 9.34, 16.514], [2.744, 5.345, 13.012], [0.962, 8.968, 13.643], [1.34, 3.025, 11.775], [2.964, 6.069, 16.515]]}, "structure_after_r2SCAN": {"cell_angstrom": [10.5, 10.5, 29.0], "elements": "Si Si O O O O Si Si O Si Si Si O O Si O O O O O Si Si Si O Si Si O O Si Si O Si O O O O O Si Si O O O O O O O O O O O Si O Si O O O Si O O O Si O O O O O O O O Si Si O O O O O O O O Hf Hf O Hf Hf O O Hf O O Hf Hf O O O Hf O O O O O O O Hf O O Hf Hf Hf Hf O O Hf Hf O O O Hf Hf O O O O O O Hf O O Hf Hf O O O O Hf O O Hf O O O Hf O Hf O O Sn O O O Sn O O Sn Sn O O Ag Sn O O O Ag Sn O O", "tags": "010100010111011111010101011000001110111100011011101101011010000110011010122222112222222112211212121211111112222112212221112122121212211111221111111111111111111111111", "positions_angstrom": [[0.085, 1.847, 6.213], [1.096, 8.194, 9.23], [5.733, 1.923, 8.876], [5.367, 2.89, 15.282], [9.48, 2.924, 5.582], [9.494, 8.159, 6.153], [8.336, 3.964, 6.209], [2.589, 9.914, 11.354], [6.788, 7.422, 5.923], [6.996, 2.819, 15.03], [6.875, 1.472, 9.875], [3.849, 2.6, 14.677], [6.843, 3.628, 5.634], [3.743, 8.859, 11.714], [4.13, 7.368, 11.143], [2.98, 6.286, 11.217], [5.332, 6.959, 12.183], [8.521, 0.405, 12.038], [8.656, 5.58, 6.105], [10.205, 7.898, 12.33], [0.212, 9.227, 6.504], [10.384, 3.647, 11.482], [4.4, 2.756, 8.481], [9.258, 2.952, 12.435], [8.275, 7.118, 6.585], [8.78, 7.432, 9.681], [1.492, 9.147, 10.454], [4.267, 8.167, 5.142], [3.259, 9.254, 5.892], [3.869, 7.798, 8.26], [1.657, 8.867, 5.781], [5.261, 3.991, 5.895], [6.895, 8.975, 12.658], [8.438, 6.416, 10.924], [1.82, 10.314, 12.734], [4.216, 2.88, 5.27], [6.578, 6.94, 14.449], [8.019, 1.925, 12.359], [9.528, 6.429, 12.153], [3.73, 3.4, 9.803], [1.594, 2.156, 5.664], [10.28, 0.24, 6.017], [2.362, 7.375, 8.688], [4.713, 7.73, 9.642], [2.852, 9.326, 16.492], [8.092, 7.309, 8.205], [8.351, 1.519, 9.196], [-0.067, 0.242, 17.753], [6.982, 2.423, 11.204], [3.715, 9.208, 7.463], [8.881, 5.27, 14.883], [8.42, 8.867, 10.327], [5.203, 6.975, 5.821], [8.833, 6.188, 13.579], [8.313, 3.641, 7.79], [3.162, 0.736, 10.656], [7.577, 9.732, 11.387], [0.012, 2.103, 7.815], [10.382, 7.185, 9.547], [4.516, 6.73, 7.261], [3.172, 1.799, 5.941], [5.078, 5.465, 5.195], [3.427, 1.845, 7.552], [0.058, 5.202, 11.897], [9.932, 3.546, 9.933], [3.462, 0.288, 5.385], [4.916, 3.97, 7.508], [3.226, 1.518, 15.736], [6.496, 0.001, 10.451], [9.313, 2.744, 8.683], [5.865, 7.92, 13.358], [0.502, 9.185, 8.123], [7.63, 4.257, 14.74], [3.871, 4.055, 21.998], [1.395, 2.3, 23.756], [4.204, 5.805, 23.81], [9.453, 2.297, 23.81], [1.395, 5.802, 23.756], [0.305, 9.916, 15.122], [9.061, 5.79, 18.428], [2.761, 9.302, 22.283], [6.644, 9.303, 23.754], [5.349, 7.551, 23.384], [0.097, 4.047, 23.385], [3.871, 0.553, 21.999], [1.343, 7.552, 21.797], [0.096, 7.548, 23.384], [7.83, 2.161, 16.244], [2.421, 0.69, 18.168], [0.099, 0.548, 23.385], [8.012, 9.3, 22.282], [5.036, 0.612, 18.082], [5.218, 2.279, 19.976], [9.123, 0.549, 21.998], [3.885, 2.294, 18.513], [6.594, 7.548, 21.797], [2.5, 9.504, 20.12], [1.395, 9.3, 23.756], [-0.039, 9.35, 19.91], [6.645, 5.803, 23.757], [4.968, 7.333, 17.002], [2.747, 7.575, 18.546], [6.502, 3.985, 19.65], [2.556, 5.558, 20.034], [7.643, 2.32, 20.244], [1.053, 7.591, 19.673], [1.112, 4.035, 19.645], [2.76, 5.804, 22.283], [5.346, 0.551, 23.385], [4.203, 9.301, 23.809], [6.641, 2.3, 23.754], [3.642, 9.436, 18.427], [8.974, 9.324, 18.276], [9.454, 5.798, 23.807], [1.344, 4.051, 21.8], [-0.001, 4.407, 17.784], [8.01, 2.298, 22.284], [8.011, 5.799, 22.282], [4.201, 2.304, 23.811], [8.05, 0.701, 18.383], [2.496, 2.341, 20.126], [-0.124, 4.697, 15.006], [9.121, 4.047, 21.999], [10.192, 7.581, 18.137], [2.761, 2.303, 22.282], [6.593, 0.55, 21.798], [-0.061, 2.322, 19.484], [5.346, 4.052, 23.386], [9.253, 2.281, 17.663], [6.591, 4.052, 21.8], [2.782, 3.854, 14.739], [1.344, 0.553, 21.798], [9.122, 7.55, 21.995], [6.392, 7.525, 19.805], [7.782, 5.769, 20.16], [8.02, 3.971, 18.284], [6.513, 0.626, 19.668], [4.03, 2.219, 13.119], [3.872, 7.553, 21.996], [9.453, 9.298, 23.809], [1.007, 0.578, 19.692], [-0.002, 5.785, 19.93], [3.706, 5.675, 18.301], [7.769, 9.27, 20.069], [5.006, 3.98, 18.133], [6.945, 7.473, 16.265], [5.246, 5.942, 19.63], [0.528, 2.309, 16.401], [2.467, 3.865, 17.993], [1.501, 0.5, 16.245], [7.21, 1.858, 13.752], [8.529, 6.116, 16.269], [1.378, 4.221, 16.172], [3.422, 7.65, 15.53], [7.58, 7.35, 18.213], [1.991, 7.398, 14.21], [6.12, 0.156, 15.944], [3.111, 2.519, 11.411], [4.755, 8.639, 14.356], [5.249, 9.135, 19.605], [7.828, 9.213, 16.513], [2.731, 5.204, 12.959], [0.842, 8.854, 13.572], [1.263, 2.897, 11.798], [2.712, 5.913, 16.456]]}, "run_times": ["melt and quench of 2 cells with the learned potential PET-MAD, 64 runs (165 atoms): 2,189 to 5,012 s each on 4 vCPUs (AMD EPYC, Intel Xeon).", "r²SCAN relaxation, 127 runs (165 atoms): 136 to 1,533 s each on 16 vCPUs (AMD EPYC, Intel Xeon).", "HSE06 single point, 4 runs (165 atoms): 758 to 1,166 s each on 16 vCPUs (Intel Xeon)."]}